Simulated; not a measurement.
{"formula": "InSb", "space_group": "P6_3mc", "property": "point defect", "of": {"defect": "O on Sb's site"}, "method": {"name": "r²SCAN+rVV10 supercell at one k-point, searched from several starting structures in PBEsol, corrected for its size, and set against HSE06's band edges", "program": "VASP 6.6.1, with our DFT code for the band edges and the permittivity, and pydefect 0.10.1 for the correction", "known_error": "Twenty donors' levels were 0.15 eV from measured ones on average, but the seven deeper than 0.1 eV were 0.4 off and the worst 1.4; formation energies were 0.5 eV off for Schottky and Frenkel pairs, nearly all in halides, and a like calculation of neutral oxygen vacancies was 0.8 eV off."}, "notes": ["Charges from +1 to −1 were calculated, in a supercell of 48 atoms whose images lie 11.9 Å apart. There, at one mean-value k-point, away from Γ, VASP relaxed eight defect structures with PBEsol, and then, with r²SCAN+rVV10, the best at each charge that the defect held. A relaxation stops, often at its first step in the second functional, once it is predicted to gain under 4 meV more in the first or 8 meV in the second, and that gain is counted. One that runs out of steps may have up to 50 meV left. The size correction (after Kumagai and Oba) uses a static permittivity of 14.0 to 15.3 by axis, from our DFT code's perturbation theory with r²SCAN. That functional gives this crystal a direct gap of only 0.14 eV, so the permittivity is a rough one, from a coarse k-mesh that avoids the points of high symmetry.", "O₂ is taken as no richer than at 1000 K and 1 bar, and all else is at 0 K.", "The remaining notes are on the crystal's structure and ground state.", "A real form can lie above another if it is made at high pressure or temperature. DFT can also misrank two forms, as r²SCAN puts rutile above anatase, and hcp Co above bcc.", "With spin–orbit coupling a gap in r²SCAN+rVV10 is usually too narrow, so it needn't be nearer the real one than the gap without."], "caution": "Some of these results are doubtful; see the notes after them.", "values": {"host_band_gap_eV": 0.37, "stable_charges": [0, -1], "further_charges_may_be_stable": true, "transition_levels": [{"charges": "0/-1", "above_valence_band_eV": 0.27, "below_conduction_band_eV": 0.1, "kind": "probably a shallow acceptor"}], "formation_energy_with_fermi_level_at_valence_band_top_eV": {"0": 2.43, "-1": 2.7}, "formation_energy_with_fermi_level_in_mid_gap_eV": 2.43, "growth_for_these_energies": {"favours_the_defect": "most", "chemical_potentials_from_elements_at_0_K_eV": {"O": -3.18, "Sb": -0.39}, "in_equilibrium_with": ["elemental In", "solid In₂O₃ from the Materials Project"]}, "unpaired_electrons": {"0": 1, "-1": 0}}, "structure": {"cell": {"a": 4.597, "c": 7.575}, "sites": [["In", "2b", "1/3", "2/3", 0], ["Sb", "2b", "1/3", "2/3", 0.3737]], "relaxed_in": "r²SCAN+rVV10", "starting_structure": "a calculated one from the Materials Project"}, "ground_state": {"method": "r²SCAN+rVV10", "program": "our DFT code", "energy_above_hull_meV_per_atom": 9, "magnetic_order": "none"}, "notes_on_the_results": {"notes": ["Aligned by the mean electrostatic potential, HSE06's valence-band top lies 0.12 eV below r²SCAN+rVV10's, and its conduction-band bottom 0.11 eV above r²SCAN+rVV10's, whose gap is 0.13 eV with the supercell's settings. Spin–orbit coupling is left out, and may narrow that gap by up to a few tenths of an eV. Unless it is said below, a deep level stays put while those edges move, so its depth changes by that edge's shift.", "At a charge of 0 the hole has a wide orbital made of the band's own states, so that hole's energy is counted from the valence-band top, and moves with it from r²SCAN to HSE06.", "At a charge of 0, with one unpaired electron and 37% of the atoms' spin on four In, it has 4 In at 2.32 to 2.34 Å, where Sb had 4 In at 2.82 Å. At a charge of −1, it has 4 In at 2.28 to 2.32 Å, where Sb had 4 In at 2.82 Å.", "These further numbers aren't settled. A state at a charge of +1 isn't counted, since a carrier is too loosely held for this method to be trusted on its energy. If it is counted, then by r²SCAN+rVV10's own states, at +1, 0 and −1, (+1/0) lies 0.04 eV above the valence-band top. A carrier in a wide orbital is counted from its band edge there, and moves with it from r²SCAN to HSE06. The energy of so spread a hole depends on the cell. At its one k-point, the perfect crystal's highest filled level lies 0.33 eV below the valence-band top.", "By a count of its electrons it could be a donor, but no run at a positive charge gave a state that is counted. r²SCAN's valence band lies above HSE06's, and may cover a donor level. So any level near that band may be wrong, and a positive charge may be stable.", "The level (0/−1) is probably shallow, since nearly all of its depth is the correction for the cell's size. The level (0/−1) lies so near the conduction-band bottom that the charge −1 may not be stable. Only the nearest neighbours are listed, so longer bonds may be left out.", "The remaining notes are on the crystal's structure and ground state.", "The crystal lies 9 meV per atom above another structure of this formula, a measured one (COD 9008853) in space group F-43m.", "In r²SCAN+rVV10, a gap as narrow as this crystal's is often half the real one, or less."]}, "run_times": {"this_property": ["Our DFT code, r²SCAN single point, 2 runs (4 atoms): 12 s (75 k-points) and 14 s (320 k-points) on 4 vCPUs (Intel Xeon).", "Our DFT code, r²SCAN single point with band energies, 3 runs (4 atoms, 196 k-points): from 5 s (bands at 4 k-points) to 25 s (bands at 90 k-points) on 4 vCPUs, summing to 43 s.", "Our DFT code, HSE06 single point (4 atoms, 144 k-points): 15 s on 16 vCPUs (AMD EPYC).", "Our DFT code, HSE06 single point with band energies, 2 runs (4 atoms, 144 k-points, bands at 3 k-points): 29 to 39 s each on 16 vCPUs.", "Our DFT code, r²SCAN DFPT permittivity and Born charges with their ground state (4 atoms, 75 k-points): 98 s on 4 vCPUs (AMD EPYC).", "Our DFT code, r²SCAN DFPT Γ-point phonons with their ground state (4 atoms, 75 k-points): 3.7 min on 4 vCPUs (AMD EPYC).", "pydefect, finite-size charge corrections, 8 runs: 2 to 3 s each on 4 vCPUs (AMD EPYC), summing to 18 s.", "Its runs, timed or not, include those on the perfect crystal, and any on an element, but not those behind its hull of competing phases."]}}